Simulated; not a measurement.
{"title": "Al(CH₃)₃(g) → Al(CH₃)₂* + CH₃*, at two bonded surface atoms (bare Ge and bare Ge) on otherwise H-covered Ge(110)", "sort": "dissociative adsorption", "process": "epitaxy on Ge from the vapour, or its doping, pretreatment or contamination", "equation": "Al(CH₃)₃(g) → Al(CH₃)₂* + CH₃*", "surface": "H-covered Ge(110): unreconstructed. Each dangling bond bears H, except at the reacting site. The site is two bonded surface atoms (Ge and Ge), which are bare. What it costs to uncover a site isn't counted. In the equation, * marks a group on the surface.", "molecules": ["trimethylaluminium"], "series": [{"series": "dissociative adsorption, as the reaction changes (crystal: Ge; face: (110); cover of the other sites: H; at two bonded surface atoms (bare Ge and bare Ge))", "what_changes": "the reaction", "here": "Al(CH₃)₃(g) → Al(CH₃)₂* + CH₃*"}, {"series": "dissociative adsorption, as the crystal changes (reaction: Al(CH₃)₃(g) → Al(CH₃)₂* + CH₃*; face: (110); cover of the other sites: H; site: two bonded surface atoms)", "what_changes": "the crystal", "here": "Ge, at two bonded surface atoms (bare Ge and bare Ge)"}, {"series": "dissociative adsorption, as the face changes (reaction: Al(CH₃)₃(g) → Al(CH₃)₂* + CH₃*; crystal: Ge; cover of the other sites: H)", "what_changes": "the face", "here": "(110), at two bonded surface atoms (bare Ge and bare Ge)"}], "method": {"slab": "The slab has 5 atomic layers, and was built at the bulk's r²SCAN+rVV10 lattice constants. Its lowest layer is held, as is the underside's ending of H. The top's reconstruction and cover were chosen, and weren't tested against others. For this record DFT relaxed all but the 24 held atoms of the slab's 82 (Ge₆₀H₂₂), in a periodic cell of 12.00 by 11.31 Å at 90° (1.36 nm²) that is 27.5 Å high.", "dft": "Plane-wave PAW DFT in our DFT code, with a cutoff of 510 eV (around which the plane waves fade out), a 2×2 mesh of k-points shifted from Γ by 0.5 and 0.5 of a step, Gaussian smearing of 0.02 eV and a dipole correction. Each gas is one molecule in a box, at the same cutoff. Structures were converged on r²SCAN+rVV10's own forces, to 0.03 eV/Å unless a doubt says otherwise, by our optimiser, in which a learned potential only chooses the next point. Each energy is then a single point with a search for lower electronic states, magnetic ones included. The values in HSE06-D3(BJ), rev-vdW-DF2 and RPBE are such single points on r²SCAN+rVV10's structures, and not those methods' own minima or saddles. RPBE has no dispersion term, so can put a state that dispersion binds, as it does a large adsorbed molecule, far too high.", "search": "Paths were searched with the potential PET-MAD (PET-MAD-S 1.6, learned from r²SCAN without spin), with D3(BJ) added. From 2 choices of reacting atoms it relaxed 112 poses with the bonds half made, tried to climb from 16 of them to saddles, and drove the bonds from 10 other starts, and found 5 paths, repeats included. One of the lowest paths was then tried in DFT. Each saddle has a negative curvature in DFT, and was followed down on both sides. A lower path, or another reaction altogether, may exist. Any barrier between the gas and the path's start wasn't searched for in DFT.", "clusters": "A value “on a cluster” is the slab's in HSE06-D3(BJ), plus the named method's less HSE06-D3(BJ)'s on C3H21AlGe6, which is cut from each structure around the reacting atoms, with H on its 10 cut bonds. A gas is its own cluster. Those runs are our DFT code's, all-electron and scalar-relativistic, with the functionals in x2c-TZVPPall with added diffuse functions, and with no counterpoise correction. Whatever the cluster leaves out, such as most of a molecule's binding by dispersion, stays the hybrid's. As a test of the cut, the change from r²SCAN+rVV10 to HSE06-D3(BJ) in the reaction energy differs by 0.09 eV between cluster and slab, or 5% of that value.", "zero_point_terms": "They are harmonic, from the vibrations of 13 atoms at and around the reacting bonds, with all the others held. Each is for r²SCAN+rVV10's own states, and needn't suit a method whose value is between others. None is given for a value whose free molecule isn't wholly among those atoms. ", "warnings": "The optimiser's points go through the program's interface for dynamics, which can warn of a trajectory's energy whenever the search jumps to an unrelated structure. A real change of electronic state at a given structure shows against its single point, and is then listed as a doubt."}, "known_errors": ["This sort of step missed our check against measurements. Against 3 measured activation energies of hydrides' and HCl's sticking on Si(001) and Ge(001), with zero-point terms added and the lowest of our mechanisms for each, r²SCAN+rVV10 was off by 0.33 eV on average (98% of their mean size), and too low in each. On the same structures the error was 0.26 eV (77%) in HSE06-D3(BJ), 0.21 eV (62%) in rev-vdW-DF2, 0.19 eV (57%) in RPBE. An apparent activation energy of sticking is only a rough measure of the saddle's energy from the gas.", "In 94 random steps of this kind, a second search with two to four times the tries found a path more than 0.1 eV lower, or one with no barrier, in 6, where barriers averaged 1.0 eV. Six slower ones hadn't ended, and neither search can find a mechanism that wasn't among its routes.", "On our structures, mostly of non-metals, VASP's single points repeated 133 of r²SCAN+rVV10's barriers to 0.008 eV on average (1% of their mean size), and 159 reaction energies to 0.012 eV (1%). A finer k-mesh moved such values by under 0.01 eV on average (under 1%), and by 0.17 eV at most.", "Energies are electronic ones, extrapolated to no smearing, with no zero-point, thermal or entropy terms and no spin–orbit coupling. They hold for this slab and coverage, and the slab's size wasn't varied for this case."], "doubts": ["Some of these results are doubtful; see the notes after them."], "reacting_bonds": {"site_and_mechanism": "Al(CH₃)₂ goes to a surface Ge atom and CH₃ to the other", "bonds_to_form": ["Al83–Ge8", "C84–Ge4"], "bonds_to_break": ["Al83–C84"]}, "outcome": "One saddle was found on the path.", "values": [{"quantity": "barrier", "definition": "The energy of the saddle less that of the path's start.", "eV": {"r²SCAN+rVV10": 0.06, "HSE06-D3(BJ)": 0.05, "rev-vdW-DF2": 0.09, "RPBE": 0.15, "ωB97M-V on a cluster": 0.05}, "agreement": "The slab's 3 methods with dispersion span 0.04 eV.", "zero_point_term_to_add_eV": {"r²SCAN+rVV10": -0.02}}, {"quantity": "saddle's energy from the gas", "definition": "The energy of the saddle less that of the reactants apart. It's negative where the saddle lies below the gas's level.", "eV": {"r²SCAN+rVV10": -0.67, "HSE06-D3(BJ)": -0.78, "rev-vdW-DF2": -0.49, "RPBE": 0.21, "ωB97M-V on a cluster": -0.72}, "agreement": "The slab's 3 methods with dispersion agree on the sign, and span 0.29 eV, or 43% of r²SCAN+rVV10's value. RPBE, without dispersion, has the opposite sign to r²SCAN+rVV10."}, {"quantity": "reverse barrier", "definition": "The energy of the saddle less that of the path's end.", "eV": {"r²SCAN+rVV10": 1.25, "HSE06-D3(BJ)": 1.33, "rev-vdW-DF2": 1.03, "RPBE": 0.96, "ωB97M-V on a cluster": 1.29}, "agreement": "The slab's 3 methods with dispersion span 0.30 eV, or 24% of r²SCAN+rVV10's value.", "zero_point_term_to_add_eV": {"r²SCAN+rVV10": -0.07}}, {"quantity": "largest rise", "definition": "Each method's own largest rise from one state to a later one, between the reactants and the products, among the states that it calculated. In r²SCAN+rVV10 it's from the path's start to the saddle.", "eV": {"r²SCAN+rVV10": 0.06, "HSE06-D3(BJ)": 0.05, "rev-vdW-DF2": 0.09, "RPBE": 0.21, "ωB97M-V on a cluster": 0.05}, "agreement": "The slab's 3 methods with dispersion span 0.04 eV.", "zero_point_term_to_add_eV": {"r²SCAN+rVV10": -0.02}}, {"quantity": "adsorption energy", "definition": "The energy of the path's start less that of the reactants apart. It's negative where the gas binds, before it reacts. Only places near the reacting sites were searched.", "eV": {"r²SCAN+rVV10": -0.73, "HSE06-D3(BJ)": -0.82, "rev-vdW-DF2": -0.58, "RPBE": 0.07, "ωB97M-V on a cluster": -0.77}, "agreement": "The slab's 3 methods with dispersion agree on the sign, and span 0.24 eV, or 33% of r²SCAN+rVV10's value. RPBE, without dispersion, has the opposite sign to r²SCAN+rVV10."}, {"quantity": "reaction energy", "definition": "The energy of the path's end less that of the reactants apart. It's negative where the step releases energy. The product is the minimum in which this path ends, and may not be the lowest.", "eV": {"r²SCAN+rVV10": -1.91, "HSE06-D3(BJ)": -2.1, "rev-vdW-DF2": -1.52, "RPBE": -0.75, "ωB97M-V on a cluster": -2.01}, "agreement": "The slab's 3 methods with dispersion agree on the sign, and span 0.58 eV, or 30% of r²SCAN+rVV10's value. RPBE, without dispersion, has the same sign as r²SCAN+rVV10."}], "notes": ["No rate is given, since the barrier or the vibrations that were calculated don't support one."], "states": {"about": "All of these are r²SCAN+rVV10's, unless a key names another method. An atom's number is its place in the cell, and a bonded neighbour is any atom within about 1.3 times the sum of the covalent radii, which at a saddle can be a mere contact. Energies count from the surface before the step, with any arriving gas far away. An imaginary wavenumber is from DFT's curvature along a direction that the optimiser's model gave, so its size is a lower limit. Stiff vibrations are the harmonic ones above 1300 cm⁻¹, of the atoms around the reacting bonds alone. Bader's charges are left out where their basins were doubtful, and on a slab with covalent bonds between like atoms, where their signs can mislead. Löwdin's are on another scale, and are too positive by the electrons that their orbitals miss, as their mean shows. A slab's gap and edges are those of the whole thin slab at its k-points, surface states and underside included, so they aren't the material's own. Those points omit Γ, so they can overstate even the slab's gap, and serve only to compare states. Where a molecule has no bound empty level, its LUMO is a state of its box. The dipole is the whole cell's, and is positive where its positive end is on top.", "in_order": [{"state": "the surface before the step", "is": "a minimum", "bonded_neighbours_Å": {"Ge4": "Ge8 2.43, Ge7 2.43, Ge16 2.43", "Ge8": "Ge4 2.43, Ge5 2.50, Ge20 2.57"}, "loewdin_charges_e": {"Ge4": 0.18, "Ge8": -0.08, "mean of all atoms": 0.03}, "gap_eV": {"r²SCAN+rVV10": 0.98, "HSE06-D3(BJ)": 1.33}, "band_edges_from_the_vacuum_eV": {"r²SCAN+rVV10": {"highest_filled": -5.0, "lowest_empty": -4.02}, "HSE06-D3(BJ)": {"highest_filled": -5.14, "lowest_empty": -3.81}}, "dipole_e_Å": -0.06}, {"state": "the arriving gas", "is": "a molecule of AlC₃H₉", "lengths_Å": {"Al83–C84": 1.95}, "stiff_vibrations_per_cm": [1443, 1447, 3010, 3071, 3097], "bonded_neighbours_Å": {"Al83": "C92 1.95, C88 1.95, C84 1.95", "C84": "H86 1.09, H87 1.09, H85 1.10, Al83 1.95"}, "loewdin_charges_e": {"Al83": 1.21, "C84": -0.89, "mean of all atoms": 0.03}, "homo_lumo_gap_eV": {"r²SCAN+rVV10": 5.76, "HSE06-D3(BJ)": 6.41}}, {"state": "the path's start", "is": "a minimum", "energy_eV": -0.73, "lengths_Å": {"Al83–Ge8": 2.71, "C84–Ge4": 3.43, "Al83–C84": 1.99}, "stiff_vibrations_per_cm": [1432, 1446, 2970, 3036, 3056], "bonded_neighbours_Å": {"Ge4": "Ge16 2.42, Ge7 2.42, Ge8 2.42", "Ge8": "Ge4 2.42, Ge5 2.47, Ge20 2.52, Al83 2.71", "Al83": "C88 1.97, C92 1.97, C84 1.99, Ge8 2.71", "C84": "H85 1.10, H86 1.10, H87 1.10, Al83 1.99"}, "loewdin_charges_e": {"Ge4": 0.24, "Ge8": -0.07, "Al83": 0.96, "C84": -0.84, "mean of all atoms": 0.03}, "gap_eV": {"r²SCAN+rVV10": 0.99, "HSE06-D3(BJ)": 1.34}, "dipole_e_Å": -0.41}, {"state": "the saddle", "is": "a saddle", "energy_eV": -0.67, "lengths_Å": {"Al83–Ge8": 2.74, "C84–Ge4": 2.94, "Al83–C84": 2.01}, "angles_deg": {"C84–Al83–Ge8": 99, "Al83–C84–Ge4": 85}, "imaginary_wavenumber_per_cm": 49, "stiff_vibrations_per_cm": [1436, 1439, 2956, 3012, 3056], "bonded_neighbours_Å": {"Ge4": "Ge8 2.43, Ge7 2.43, Ge16 2.43", "Ge8": "Ge4 2.43, Ge5 2.47, Ge20 2.50, Al83 2.74", "Al83": "C88 1.96, C92 1.97, C84 2.01, Ge8 2.74", "C84": "H87 1.09, H85 1.10, H86 1.10, Al83 2.01"}, "loewdin_charges_e": {"Ge4": 0.29, "Ge8": -0.1, "Al83": 0.96, "C84": -0.85, "mean of all atoms": 0.03}, "gap_eV": {"r²SCAN+rVV10": 1.18, "HSE06-D3(BJ)": 1.55}, "dipole_e_Å": -0.3}, {"state": "the path's end", "is": "a minimum", "energy_eV": -1.91, "lengths_Å": {"Al83–Ge8": 2.49, "C84–Ge4": 1.97, "Al83–C84": 4.15}, "stiff_vibrations_per_cm": [1446, 1448, 3025, 3114, 3129], "bonded_neighbours_Å": {"Ge4": "C84 1.97, Ge7 2.44, Ge8 2.45, Ge16 2.45", "Ge8": "Ge20 2.44, Ge5 2.45, Ge4 2.45, Al83 2.49", "Al83": "C88 1.95, C92 1.95, Ge8 2.49", "C84": "H87 1.09, H85 1.09, H86 1.09, Ge4 1.97"}, "loewdin_charges_e": {"Ge4": 0.3, "Ge8": -0.17, "Al83": 0.93, "C84": -0.67, "mean of all atoms": 0.03}, "gap_eV": {"r²SCAN+rVV10": 2.04, "HSE06-D3(BJ)": 2.41}, "dipole_e_Å": 0.19}]}, "structures": {"about": "Positions in Å of the reacting groups and the atoms that hold them, with the vacuum along +z. The slab is periodic in its plane, so two bonded atoms may be printed a cell apart. The minima and saddles are r²SCAN+rVV10's.", "the path's start": "Ge4 2.14 4.56 14.84; Ge5 5.93 4.30 15.19; Ge7 0.00 5.64 15.16; Ge8 4.06 5.88 15.52; Ge16 2.01 2.78 13.20; Ge20 3.97 7.04 13.29; Al83 3.78 6.02 18.22; C84 2.91 4.22 18.17; H85 3.48 3.48 17.59; H86 2.79 3.81 19.18; H87 1.91 4.29 17.74; C88 2.63 7.52 18.75; H89 2.41 7.44 19.82; H90 3.09 8.50 18.59; H91 1.66 7.53 18.24; C92 5.69 6.10 18.71; H93 6.16 7.04 18.41; H94 5.78 6.05 19.80; H95 6.29 5.29 18.30", "the saddle": "Ge4 2.15 4.57 14.86; Ge5 5.94 4.29 15.18; Ge7 -0.01 5.66 15.13; Ge8 4.08 5.89 15.50; Ge16 2.00 2.77 13.23; Ge20 3.98 7.06 13.29; Al83 3.16 5.38 18.03; C84 2.15 3.68 17.66; H85 2.64 2.93 17.04; H86 2.13 3.23 18.67; H87 1.10 3.74 17.37; C88 2.14 6.93 18.67; H89 1.78 6.72 19.69; H90 2.77 7.83 18.74; H91 1.26 7.19 18.08; C92 4.92 5.06 18.85; H93 5.62 5.88 18.70; H94 4.78 4.96 19.94; H95 5.41 4.14 18.51", "the path's end": "Ge4 2.04 4.31 15.24; Ge5 5.97 4.29 15.18; Ge7 0.01 5.66 15.18; Ge8 4.02 5.75 15.30; Ge16 2.00 2.85 13.27; Ge20 4.00 7.07 13.24; Al83 4.18 6.78 17.56; C84 2.02 3.29 16.93; H85 2.95 2.75 17.06; H86 1.90 4.00 17.76; H87 1.19 2.59 16.95; C88 2.58 7.31 18.54; H89 2.51 6.69 19.44; H90 2.66 8.35 18.90; H91 1.64 7.22 17.99; C92 5.87 6.67 18.52; H93 6.61 7.40 18.17; H94 5.71 6.84 19.59; H95 6.34 5.68 18.41"}, "notes_on_the_results": {"doubts": ["At the saddle none of the step's own bonds is clearly forming or breaking: each is either well beyond a bond's length or little changed by the unstable mode, in which H85 moves most. So it's either a very loose saddle or that of another motion on the way, such as a group's turning. Values that rest on it are this path's, and a better path may lie lower."]}, "run_times": ["relaxations with the learned potential PET-MAD and D3(BJ) (82 atoms): 18 s on 8 vCPUs (Intel Xeon).", "search for the step's paths with the learned potential PET-MAD and D3(BJ) (95 atoms): 1,764 s on 16 vCPUs (AMD EPYC).", "r²SCAN+rVV10 relaxation in our DFT code, with the learned potential PET-MAD choosing the steps, 4 runs (82 to 95 atoms): 131 to 571 s each on 16 vCPUs (AMD EPYC, Intel Xeon).", "r²SCAN+rVV10 single point in our DFT code, with a search for lower electronic states, 7 runs (82 to 95 atoms): 212 to 695 s each on 16 vCPUs (AMD EPYC, Intel Xeon).", "r²SCAN+rVV10 relaxation of a molecule in our DFT code, with the learned potential PET-MAD choosing the steps (13 atoms): 23 s on 8 vCPUs (AMD EPYC).", "r²SCAN+rVV10 single point of a molecule in our DFT code, with a search for lower electronic states (13 atoms): 24 s on 8 vCPUs (AMD EPYC).", "r²SCAN+rVV10 search for saddles and their ends in our DFT code, with the learned potential PET-MAD choosing the steps (95 atoms): 2,797 s on 16 vCPUs (Intel Xeon).", "rev-vdW-DF2 single point of a molecule in our DFT code, with a search for lower electronic states (13 atoms): 16 s on 8 vCPUs (AMD EPYC).", "RPBE single point of a molecule in our DFT code, with a search for lower electronic states (13 atoms): 10 s on 8 vCPUs (AMD EPYC).", "HSE06-D3(BJ) single point of a molecule in our DFT code, with a search for lower electronic states (13 atoms): 24 s on 8 vCPUs (AMD EPYC).", "rev-vdW-DF2 single point in our DFT code, with a search for lower electronic states (82 atoms): 182 s on 16 vCPUs (AMD EPYC).", "RPBE single point in our DFT code, with a search for lower electronic states (82 atoms): 160 s on 16 vCPUs (Intel Xeon).", "HSE06-D3(BJ) single point in our DFT code, with a search for lower electronic states (82 atoms): 23 s on one H200.", "rev-vdW-DF2 single points on 3 structures in our DFT code, with a search for lower electronic states (95 atoms): 353 s on 16 vCPUs (AMD EPYC).", "RPBE single points on 3 structures in our DFT code, with a search for lower electronic states (95 atoms): 616 s on 16 vCPUs (Intel Xeon).", "HSE06-D3(BJ) single points on 3 structures in our DFT code, with a search for lower electronic states (95 atoms): 81 s on one H100.", "r²SCAN+rVV10 force constants by finite differences in our DFT code, 4 runs (82 to 95 atoms): 572 to 2,742 s each on 16 vCPUs (AMD EPYC, AMD EPYC 9755, Intel Xeon).", "r²SCAN+rVV10 force constants by finite differences in our DFT code (13 atoms): 178 s on 8 vCPUs (AMD EPYC).", "single points of a molecule or a capped cluster in HSE06-D3(BJ), ωB97M-V, r²SCAN+rVV10, in a triple-zeta basis, in our DFT code, 5 runs (13 to 31 atoms): 11 to 77 s each on 8 vCPUs (AMD EPYC, AMD EPYC 9755)."]}